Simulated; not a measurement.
{"formula": "GaP", "space_group": "F-43m", "property": "the optical frequencies, with the atoms that move in each", "method": {"name": "lattice dynamics at Γ, starting from the crystal as relaxed in rVV10", "program": "VASP 6.6.1", "run_in": "rVV10", "as_run": ["VASP calculated the vibrations at Γ from displacements in rVV10, for the relaxed crystal."], "in_general": "The harmonic frequencies at the zone centre of the primitive cell are calculated in the ground state's own method and magnetic order, for a metal or an insulator. They leave out the longitudinal shift, anharmonicity and the rest of the zone, so they can't show that a crystal is stable. Against 15 or more crystals' measurements, r²SCAN's and HSE06's highest frequency was typically 2 or 3% off, more if soft. Our DFT code gives the force constants, or VASP the forces on displaced atoms, from which our own scripts take them. The scripts impose the crystal's symmetry and the acoustic sum rule, and find the modes."}, "notes": ["VASP calculated the vibrations at Γ from displacements in rVV10, for the relaxed crystal."], "values": {"lowest_optical_vibration_at_Γ_in_cm⁻¹": 341, "highest_vibration_at_Γ_without_the_longitudinal_shift_in_cm⁻¹": 341}, "structure": {"cell": {"a": 5.528}, "sites": [["Ga", "4a", 0, 0, 0], ["P", "4c", 0.25, 0.25, 0.25]], "relaxed_in": "rVV10", "starting_structure": "a measured one from the Crystallography Open Database"}, "notes_on_the_results": {"notes": ["Optical vibrations at Γ in cm⁻¹: 341 (×3). Its kinetic energy is 69% P and 31% Ga. In a polar crystal these are the transverse frequencies.", "Each element's frequency in cm⁻¹, if one of its atoms moved in every primitive cell, all in step, with the other atoms held, as a root mean square over sites and directions: Ga 189 and P 283. That leaves out the forces between an atom and its own copies, the nearest 3.9 Å away, so an atom that moved alone could be far faster. The root mean square of all the frequencies at Γ, with the three acoustic ones as zero, is 241 cm⁻¹."]}, "run_times": {"this_calculation": ["VASP, rVV10 forces in one displaced cell for Γ phonons, 2 runs (2 atoms, 8×8×8 k-mesh): 19 to 77 s each on 16 vCPUs."]}}